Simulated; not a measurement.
{"formula": "KLiMnS2", "space_group": "I-4m2", "property": "relaxed structure and formation energy", "method": {"name": "r²SCAN", "program": "dft", "known_error": "On compounds other than oxides and halides in our tests, it missed measured formation enthalpies by 0.06 eV per atom and volumes by 1.6% on average. Its competing phases and elements may have used any of our builds. Put on one zero, their energies agreed within 0.13 meV per atom in nine of ten, but about one magnetic run in fifty ended in another state."}, "notes": ["A learned potential took the relaxation's first steps, and DFT finished it. No distortion of lower symmetry was looked for, except any that an order of spins or orbitals brings, so the crystal may be unstable against one.", "The hull is built from a list of measured and predicted phases of these elements, in the same method. Most of those were relaxed by a learned potential and then loosely by DFT, which in a few left the potential's cell as it was.", "In our tests the cohesive energies of 22 transition metals missed by 0.4 eV per atom on average, and a compound carries its elements' errors in proportion.", "Our list of phases has no other structure of this formula, so none was compared.", "The relaxed crystal is itself among the listed phases, one from the Materials Project.", "Its gap is called direct or indirect in the zone of the magnetic cell, which is twice as large as the crystal's primitive cell and folds its bands.", "r²SCAN can choose the wrong magnetic order, or give one to a crystal that really has none."], "caution": "Some of these results are doubtful; see the notes after them.", "values": {"formation_energy_eV_per_atom": -1.386, "energy_above_hull_meV_per_atom": 0, "cohesive_energy_eV_per_atom": 3.7, "band_gap_eV": 2.44, "gap_is_direct": false, "least_direct_gap_eV": 2.7, "density_g_per_cm3": 2.57, "volume_Å3_per_atom": 21.3, "magnetic_order": "antiferromagnetic", "kind_of_order_is_decided_in_this_method": true, "net_moment_μB_per_formula_unit": 0.0, "dimensions_of_bonding": 3, "is_polar": false, "nearest_neighbours_Å": {"Li–S": 2.41, "Mn–S": 2.41, "K–S": 3.46}, "neighbours": {"K": "8 S at 3.46 Å [KS₈ cube]", "Li": "4 S at 2.41 Å and 4 Mn at 2.84 Å [LiS₄ tetrahedron]", "Mn": "4 S at 2.41 Å and 4 Li at 2.84 Å [MnS₄ tetrahedron]", "S": "2 Li at 2.41 Å, 2 Mn at 2.41 Å and 4 K at 3.46 Å"}, "shortest_distances_of_other_pairs_Å": {"K–Li": 3.86, "K–Mn": 3.86}, "lowest_mixture_of_other_formulas": [{"formula": "K2Mn3S4", "space_group": "P2/c", "share_of_atoms": 0.45, "formation_energy_eV_per_atom": -1.301, "structure_is_from": "the Materials Project"}, {"formula": "Li2S", "space_group": "Fm-3m", "share_of_atoms": 0.3, "formation_energy_eV_per_atom": -1.511, "structure_is_from": "the Materials Project"}, {"formula": "K2MnS2", "space_group": "Ibam", "share_of_atoms": 0.25, "formation_energy_eV_per_atom": -1.35, "structure_is_from": "the Materials Project"}], "energy_above_that_mixture_meV_per_atom": -10}, "structure": {"cell": {"a": 4.023, "c": 13.163}, "sites": [["K", "2a", 0, 0, 0], ["Li", "2c", 0, 0.5, 0.25], ["Mn", "2d", 0, 0.5, 0.75], ["S", "4e", 0, 0, 0.3508]], "relaxed_in": "r²SCAN", "before_relaxation": {"source": "a calculated one from the Materials Project", "space_group": "I-4m2", "cell": {"a": 4.063, "c": 13.291}, "sites": [["K", "2a", 0, 0, 0], ["Li", "2c", 0, 0.5, 0.25], ["Mn", "2d", 0, 0.5, 0.75], ["S", "4e", 0, 0, 0.3506]]}}, "notes_on_the_results": {"notes": ["Through its 4 S, Li shares edges with 4 Mn, and corners with 4 Li (Li–S–Li 113°). Through its 4 S, Mn shares edges with 4 Li, and corners with 4 Mn (Mn–S–Mn 113°). That count leaves out K.", "The formation energy is relative to bcc K, bcc Li, antiferromagnetic δ-Mn (lower in r²SCAN than its usual form) and orthorhombic S₈.", "Without a U, the gap in r²SCAN of a compound with moments on an open d shell can be several times too narrow."]}, "run_times": {"relaxation_and_ground_state": ["r²SCAN single point, 9 runs (spin-polarised): from 5 s (5 atoms, 75 k-points, light settings) to 13 s (10 atoms, 200 k-points) on 4 vCPUs, summing to 70 s.", "r²SCAN relaxation, 2 runs (spin-polarised): 12 s (5 atoms, 100 k-points, 5 steps) and 19 s (10 atoms, 48 k-points, 6 steps) on 4 vCPUs (Intel Xeon).", "r²SCAN single point with band energies, 2 runs (10 atoms, 200 k-points, spin-polarised): 6 s (bands at 16 k-points) and 10 s (bands at 59 k-points) on 16 vCPUs (AMD EPYC).", "Together these used 11 vCPU-minutes."]}}